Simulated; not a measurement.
{"formula": "Cu2MgSiS4", "space_group": "Pmn2_1", "property": "core-level shift in X-ray photoemission", "of": {"line": "Cu 2p", "reference": "copper, in space group 225"}, "method": {"name": "r²SCAN without spin–orbit coupling, with a core electron taken out of one atom in a supercell of 32 atoms, and the valence electrons relaxed (ΔSCF). Our own script subtracts the reference crystal's result", "program": "VASP 6.6.1, with our DFT code and pydefect 0.10.1 for a charged supercell's images", "known_error": "In our tests on 31 lines of mostly covalent crystals with a gap and no oxygen or halogen, it missed the measured shifts by 0.3 eV on average, usually too high, and by about 0.9 in diamond, AlN and ZnS, while in ionic oxides most shifts were about 1 eV too high."}, "notes": ["The hole leaves the supercell charged. The screening part includes a correction of +0.41 eV for its periodic images, with the electrons' permittivity of 5.8 to 6.2 that our DFT code gives in r²SCAN.", "Counted from the valence band's top, as the known error's measurements of such crystals are too, a shift tells as much of that top as of the atom's charge. Counted from the Fermi level, as most spectra are, the line would lie higher by up to that top's real distance from the conduction band. The top is r²SCAN's, whose error differs between kinds of state, so a small shift between two crystals with unlike tops may be the functional's.", "A positive shift is a higher binding energy than the reference's. The initial-state part is from the level's depth in the ground state, and the screening part is positive where the hole is screened less well than in the reference. Satellites, vibrations and surfaces are left out.", "The level's depth is from the crystal's own cell, and the screening part from two runs of the supercell with the same settings, with the hole and without. There the hole's atom is a species of its own, and the others may have softer PAW files.", "The reference was calculated at its measured structure.", "The remaining notes are on the crystal's structure and ground state.", "r²SCAN puts Cu's and Ag's filled d levels too high, so such a compound's gap is typically 0.6 to 1.1 eV too narrow, and can close."], "structure": {"cell": {"a": 7.543, "b": 6.406, "c": 6.17}, "sites": [["Cu", "4b", 0.2479, 0.1766, 0], ["Mg", "2a", 0, 0.3439, 0.4897], ["Si", "2a", 0, 0.678, 0.9919], ["S", "2a", 0, 0.3587, 0.889], ["S", "2a", 0, 0.6953, 0.3389], ["S", "4b", 0.2284, 0.8379, 0.8691]], "relaxed_in": "r²SCAN", "starting_structure": "a measured one from the Crystallography Open Database"}, "values": {"binding_energy_from_the_valence_band_top_eV": 932.34, "binding_energy_shift_eV": -0.36, "initial_state_part_eV": -1.55, "screening_part_eV": 1.2, "counted_from": "the valence band's top", "reference_counted_from": "the Fermi level"}, "ground_state": {"method": "r²SCAN", "program": "our DFT code", "energy_above_hull_meV_per_atom": 2, "magnetic_order": "none"}, "run_times": {"this_property": ["Our DFT code, r²SCAN DFPT permittivity and Born charges with their ground state (16 atoms, 72 k-points, further k-points of its own for the field's response): 27 s on 16 vCPUs (AMD EPYC).", "pydefect, image-charge correction: 2 s on 4 vCPUs (AMD EPYC).", "Its runs, timed or not, include those on its reference."]}}